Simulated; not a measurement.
{"formula": "Pa2MoO6", "space_group": "I4/mmm", "property": "effective masses", "method": {"name": "r²SCAN without spin–orbit coupling or phonons, as the bare bands' conductivity masses, averaged over each edge's carriers at 300 K", "program": "The DFT code and BoltzTraP2 26.3.1"}, "notes": ["A carrier's mass is the harmonic mean over directions.", "The distance to the next band is the least at one k-point, among the states within 0.1 eV of the edge.", "Values are capped at 50 mₑ. A heavier mass is only rough, and the interpolation's noise can make it far too light.", "In reality an actinide's 5f bands are much changed by spin–orbit coupling and by correlation, which are left out, so the figures for any edge that is made of them are only a rough guide.", "Coordinates of k are in the reciprocal axes of the conventional cell.", "The remaining notes are on the crystal's structure and ground state.", "Few compounds of Pa have been made, so a missing competing phase is likelier than usual.", "The ground state's two gaps alone don't show whether spin–orbit coupling has inverted the bands.", "Where empty 5f levels set the gap, that in r²SCAN can be far narrower than a hybrid functional's, and we haven't tested it against measurement."], "caution": "Some of these results are doubtful; see the notes after them.", "values": {"electron_mass_mₑ": 1.4, "electron_masses_by_direction_mₑ": {"in the ab plane": 1.9, "along c": 0.92}, "electron_density_of_states_mass_mₑ": 3.6, "effective_density_of_conduction_states_at_300_K_per_cm3": 1.7e+20, "conduction_bottom_at": "near k = (0.28, 0.28, 0)", "distance_to_the_next_conduction_band_eV": 0.41, "hole_mass_mₑ": 4.4, "hole_masses_by_direction_mₑ": {"in the ab plane": 3.0, "along c": "over 50"}, "hole_density_of_states_mass_mₑ": 10, "effective_density_of_valence_states_at_300_K_per_cm3": 8.3e+20, "valence_top_at": "zone-boundary point k = (0.5, 0, 0.5)", "distance_to_the_next_valence_band_eV": 0.21}, "structure": {"cell": {"a": 3.783, "c": 15.338}, "sites": [["Pa", "4e", 0, 0, 0.3435], ["Mo", "2a", 0, 0, 0], ["O", "4d", 0, 0.5, 0.25], ["O", "8g", 0, 0.5, 0.079]], "relaxed_in": "r²SCAN", "starting_structure": "a calculated one from the Alexandria database"}, "ground_state": {"method": "r²SCAN", "program": "dft", "energy_above_hull_meV_per_atom": 169, "magnetic_order": "none"}, "notes_on_the_results": {"notes": ["Holes, whose edge lies at the zone-boundary point k = (0.5, 0, 0.5): 2.98 mₑ in the ab plane and 83 along c, with a harmonic mean of 4.39. Their density-of-states mass, with all bands and valleys, is 10.3 mₑ. At the edge's own wavevector, the next band lies 0.74 eV lower. Among the states within 0.1 eV of the edge, that vertical distance falls to about 0.21 eV.", "The gap of these bands, 0.13 eV, is well under HSE06's with spin–orbit coupling, 0.60, so their edges may be other states than the real ones, or have other shapes."], "on_the_method": {"known_error": "We have no test on bands as narrow as its holes', whose masses depend strongly on the functional, and whose real carriers often hop as small polarons."}}, "run_times": {"this_property": ["r²SCAN single point with band energies, 3 runs (9 atoms, 243 k-points): from 7 s (bands at 1 k-point) to 15 s (bands at 211 k-points) on 4 vCPUs (Intel Xeon), summing to 33 s.", "r²SCAN single point with band energies, 3 runs (9 atoms, 243 k-points): from 3 s (bands at 276 k-points) to 9 s (bands at 320 k-points) on 16 vCPUs, summing to 16 s.", "BoltzTraP2, band interpolation and Boltzmann transport (9 atoms, 4 bands, 507 irreducible k-points): 6 s on 4 vCPUs (Intel Xeon).", "Together these used 6.9 vCPU-minutes."]}}